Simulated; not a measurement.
{"formula": "Ba2Zn2ClF7", "space_group": "P2_1/m", "property": "electric field gradients and quadrupole couplings", "method": {"name": "r²SCAN", "program": "dft", "known_error": "In our tests on 74 crystals, 83 quadrupole couplings of various elements lay typically 10% from the measured ones, and within 25% four times in five, though small ones can be far off."}, "notes": ["The gradients are for atoms at rest. Vzz is the tensor's principal value of largest size. A coupling is the size of eQVzz/h, for the isotope's tabulated quadrupole moment Q (Stone, IAEA, INDC(NDS)-0833, 2021). A site's number counts its element's sites in the structure's order.", "The remaining notes are on the crystal's structure and ground state.", "The gap of a halide in r²SCAN is typically 25 to 35% too narrow, by our tests."], "structure": {"cell": {"a": 7.668, "b": 5.797, "c": 8.923, "beta": 106.9}, "sites": [["Ba", "2e", 0.1662, 0.25, 0.4107], ["Ba", "2e", 0.2017, 0.25, 0.9267], ["Zn", "2e", 0.6724, 0.25, 0.2662], ["Zn", "2e", 0.6851, 0.25, 0.8281], ["Cl", "2e", 0.62, 0.25, 0.5311], ["F", "2e", 0.7544, 0.25, 0.0678], ["F", "4f", 0.1271, 0.5075, 0.1587], ["F", "4f", 0.1396, 0.5014, 0.6549], ["F", "4f", 0.493, 0.0024, 0.1702]], "relaxed_in": "r²SCAN", "starting_structure": "a measured one from the Crystallography Open Database"}, "values": {"sites": {"Ba1": {"Vzz_1e21_V_per_m2": 7.18, "asymmetry": 0.59, "isotope": "137Ba", "quadrupole_coupling_size_MHz": 41.0, "highest_NQR_line_MHz": 21.7}, "Ba2": {"Vzz_1e21_V_per_m2": 5.63, "asymmetry": 0.02, "isotope": "137Ba", "quadrupole_coupling_size_MHz": 32.1, "highest_NQR_line_MHz": 16.1}, "Zn1": {"Vzz_1e21_V_per_m2": 3.4, "asymmetry": 0.2, "isotope": "67Zn", "quadrupole_coupling_size_MHz": 10.0, "highest_NQR_line_MHz": 2.99}, "Zn2": {"Vzz_1e21_V_per_m2": 4.45, "asymmetry": 0.13, "isotope": "67Zn", "quadrupole_coupling_size_MHz": 13.1, "highest_NQR_line_MHz": 3.93}, "Cl": {"Vzz_1e21_V_per_m2": 9.33, "asymmetry": 0.18, "Vzz_axis": "along c (towards a neighbouring Zn)", "isotope": "35Cl", "quadrupole_coupling_size_MHz": 18.4, "highest_NQR_line_MHz": 9.26}, "F1": {"Vzz_1e21_V_per_m2": 7.23, "asymmetry": 0.28}, "F2": {"Vzz_1e21_V_per_m2": 4.4, "asymmetry": 0.19}, "F3": {"Vzz_1e21_V_per_m2": 4.5, "asymmetry": 0.14}, "F4": {"Vzz_1e21_V_per_m2": 8.7, "asymmetry": 0.04}}}, "ground_state": {"method": "r²SCAN", "program": "dft", "energy_above_hull_meV_per_atom": 0, "magnetic_order": "none"}, "notes_on_the_results": {"notes": ["By Löwdin's projections, Cl's p orbital along the axis of Vzz holds 1.82 electrons, and the two across it 1.88 each on average. These counts move charge from anions to cations, so they compare only between sites with like neighbours, and to about 0.03 electron. In our tests an imbalance of under 0.2 electron followed the gradient poorly."]}, "run_times": {"this_property": ["r²SCAN single point with electric field gradients (24 atoms, 120 k-points): 13 s on 16 vCPUs (AMD EPYC).", "r²SCAN single point (24 atoms, 120 k-points): 18 s on 16 vCPUs (AMD EPYC).", "Together these used 8.3 vCPU-minutes."]}}